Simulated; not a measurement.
{"formula": "PbTe", "space_group": "Cmcm", "property": "band gap", "method": {"name": "HSE06, without phonons or spin–orbit coupling, but for the values that name the coupling", "program": "dft", "known_error": "In our tests on 56 compounds of Tl, Pb or Bi, HSE06 without spin–orbit coupling missed the measured gap by 0.5 eV on average, and was usually too wide."}, "notes": ["HSE06's band edges were sought on its k-mesh, at points where the ground state's bands lie at or near their edges, and where its own levels pointed to a narrower gap. So a place that symmetry doesn't fix is usually taken from those bands, and is only rough.", "The change that spin–orbit coupling makes to the gap is from HSE06 made self-consistent with it.", "The gap with the coupling is the one to compare with measurement.", "In our tests on 16 gaps under 4 eV, HSE06 with the coupling was 0.2 eV narrower than measured on average, and it can be 1 eV narrower in an ionic crystal.", "Coordinates of k are in the reciprocal axes of the conventional cell.", "The remaining notes are on the crystal's structure and ground state.", "The ground state's two gaps alone don't show whether spin–orbit coupling has inverted the bands."], "values": {"band_gap_eV": 1.03, "gap_type": "indirect", "valence_top_at": "near k = (0, 0.56, 0.4)", "conduction_bottom_at": "near k = (0.26, 1, 0)", "least_direct_gap_eV": 1.4, "least_direct_gap_at": "near k = (0.29, 1, 0.17)", "band_gap_with_spin_orbit_eV": 0.3, "least_direct_gap_with_spin_orbit_eV": 0.77}, "measured": ["Measured on PbTe (cubic, Fm-3m): band gap 0.31 eV (298 K).", "Measured on PbTe (Fm-3m): band gap 0.3 eV (298 K).", "Measured on PbTe (phase not stated): band gap 0.3 eV (thermal gap from high-temperature conductivity, approximate, intrinsic conductivity slope).", "Measured on PbTe (rocksalt, Fm-3m): smallest direct gap 0.32 eV (300 K).", "Measured on PbTe (rocksalt, Fm-3m): smallest direct gap 0.32 eV (300 K, direct)."], "structure": {"cell": {"a": 4.529, "b": 12.696, "c": 4.702}, "sites": [["Pb", "4c", 0, 0.1312, 0.25], ["Te", "4c", 0, 0.3682, 0.25]], "relaxed_in": "r²SCAN+rVV10", "starting_structure": "a calculated one from the Alexandria database"}, "ground_state": {"method": "r²SCAN+rVV10", "program": "dft", "energy_above_hull_meV_per_atom": 49, "band_gap_eV": 0.85, "band_gap_with_spin_orbit_eV": 0.18, "magnetic_order": "none"}, "notes_on_the_results": {"notes": ["The remaining notes are on the crystal's structure and ground state.", "The crystal lies 49 meV per atom above another structure of this formula, a measured one (COD 9011358) in space group Fm-3m."]}, "run_times": {"this_property": ["HSE06 single point with band energies, 2 runs (4 atoms, 144 k-points): 12 s (bands at 11 k-points) and 12 s (bands at 1 k-point) on 16 vCPUs (AMD EPYC).", "HSE06+SOC single point with band energies, 4 runs (4 atoms, 144 k-points): from 89 s (bands at 5 k-points) to 1.8 min (bands at 8 k-points) on 16 vCPUs (AMD EPYC), summing to 6.5 min.", "Together these used 1.8 vCPU-hours."]}}